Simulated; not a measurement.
{"formula": "Ba2Fe2AlF11", "space_group": "P3_2", "property": "relaxed structure and formation energy", "method": {"name": "r²SCAN+U (U = 2.5 eV on Fe)", "program": "dft", "known_error": "On oxides and halides with a U in our tests, it missed measured formation enthalpies by 0.03 eV per atom and volumes by 1% on average. Its competing phases and elements may have used any of our builds. Put on one zero, their energies agreed within 0.13 meV per atom in nine of ten, but about one magnetic run in fifty ended in another state."}, "notes": ["The hull is built from a list of measured and predicted phases of these elements, in the same method. Most of those were relaxed by a learned potential and then loosely by DFT, which in a few left the potential's cell as it was.", "The energies of the metals with a U, and of O₂, F₂ and Cl₂, each have a shift that is fitted to measured formation enthalpies.", "In our tests on fluorides of Cr and Co, the method favoured the metal's higher valence by about 0.2 eV per metal atom, which bears on the energy above the hull.", "A label such as Ba1 counts that element's sites, in the structure's order.", "The formation energy is relative to bcc Ba, Fe's fitted energy, fcc Al and F₂'s fitted energy.", "In our tests on five chlorides and bromides, the gap in r²SCAN with a U was up to 1.5 eV too narrow. We have tested no fluoride, whose gap may be several eV too narrow.", "r²SCAN+U can choose the wrong magnetic order, or give one to a crystal that really has none."], "caution": "Some of these results are doubtful; see the notes after them.", "structure": {"cell": {"a": 7.352, "c": 14.194}, "sites": [["Ba", "3a", 0.0085, 0.1377, 0], ["Ba", "3a", 0.1602, 0.5105, 0.5326], ["Fe", "3a", 0.0204, 0.6798, 0.1165], ["Fe", "3a", 0.439, 0.1385, 0.6095], ["Al", "3a", 0.4995, 0.1729, 0.1276], ["F", "3a", 0.0069, 0.7534, 0.9761], ["F", "3a", 0.0071, 0.6076, 0.2571], ["F", "3a", 0.0908, 0.421, 0.841], ["F", "3a", 0.1383, 0.0453, 0.8213], ["F", "3a", 0.1544, 0.3626, 0.3111], ["F", "3a", 0.1539, 0.5191, 0.0795], ["F", "3a", 0.296, 0.2385, 0.1409], ["F", "3a", 0.4118, 0.0711, 0.0152], ["F", "3a", 0.4131, 0.2709, 0.4639], ["F", "3a", 0.5498, 0.225, 0.7554], ["F", "3a", 0.5635, 0.2524, 0.2501]], "relaxed_in": "r²SCAN+U (U = 2.5 eV on Fe)", "before_relaxation": {"source": "a calculated one from the Materials Project", "space_group": "P3_2", "cell": {"a": 7.449, "c": 14.537}, "sites": [["Ba", "3a", 0.0149, 0.1425, 0], ["Ba", "3a", 0.1626, 0.5114, 0.5347], ["Fe", "3a", 0.0241, 0.6843, 0.1141], ["Fe", "3a", 0.4349, 0.1343, 0.6085], ["Al", "3a", 0.5021, 0.178, 0.1251], ["F", "3a", 0.0096, 0.756, 0.9756], ["F", "3a", 0.0145, 0.6111, 0.252], ["F", "3a", 0.0872, 0.4226, 0.8374], ["F", "3a", 0.1342, 0.0409, 0.8197], ["F", "3a", 0.1548, 0.3579, 0.3075], ["F", "3a", 0.1641, 0.5269, 0.0752], ["F", "3a", 0.2983, 0.2437, 0.1419], ["F", "3a", 0.4074, 0.0799, 0.0136], ["F", "3a", 0.4152, 0.2668, 0.459], ["F", "3a", 0.5435, 0.2203, 0.7533], ["F", "3a", 0.5719, 0.2571, 0.2474]]}}, "values": {"formation_energy_eV_per_atom": -3.51, "energy_above_hull_meV_per_atom": 27, "band_gap_eV": 3.26, "gap_is_direct": true, "least_direct_gap_eV": 3.26, "density_g_per_cm3": 4.67, "volume_Å3_per_atom": 13.84, "magnetic_order": "ferrimagnetic", "kind_of_order_is_decided_in_this_method": false, "net_moment_μB_per_formula_unit": 2.67, "dimensions_of_bonding": 3, "is_polar": true, "nearest_neighbours_Å": {"Al–F": 1.74, "Fe–F": 1.95, "Ba–F": 2.61}, "neighbours": {"Ba1": "12 F at 2.66 to 3.25 Å", "Ba2": "11 F (8 at 2.61 to 2.91 and 3 at 3.29 to 3.32 Å) [1 more F at 3.50 Å]", "Fe1 and Fe2": "6 F at 1.95 to 2.33 Å", "Al": "6 F at 1.74 to 1.87 Å [AlF₆ octahedron, angles 85 to 98°]", "F1": "2 Fe at 2.03 and 2.08 Å (103° apart) and 2 Ba at 2.76 and 2.84 Å", "F2": "2 Fe at 1.97 and 2.05 Å (111° apart) and 1 Ba at 2.72 Å", "F3": "1 Al at 1.83 Å, 1 Fe at 2.21 Å (Al–F–Fe 125°) and 2 Ba at 2.72 and 2.92 Å", "F4": "1 Fe at 1.97 Å and 3 Ba (1 at 2.73, 1 at 2.82 and 1 at 2.91 Å)", "F5": "1 Fe at 2.03 Å and 3 Ba (1 at 2.66, 1 at 2.80 and 1 at 3.32 Å)", "F6": "1 Fe at 1.95 Å and 2 Ba at 2.70 and 2.74 Å", "F7": "1 Al at 1.80 Å and 3 Ba (1 at 2.73, 1 at 2.75 and 1 at 3.17 Å)", "F8": "1 Al at 1.74 Å and 2 Ba at 2.61 and 3.25 Å", "F9": "1 Al at 1.81 Å, 1 Fe at 2.33 Å (Al–F–Fe 98°) and 1 Ba at 2.78 Å", "F10": "1 Al at 1.87 Å, 2 Fe at 2.20 and 2.27 Å and 1 Ba at 2.91 Å", "F11": "1 Al at 1.82 Å, 1 Fe at 2.07 Å (Al–F–Fe 108°) and 1 Ba at 3.02 Å"}, "shortest_distances_of_other_pairs_Å": {"Fe–Al": 3.15, "Fe–Fe": 3.22, "Ba–Fe": 3.68, "Ba–Al": 3.69}, "lowest_mixture_of_other_formulas": [{"formula": "Ba3Al2F12", "space_group": "Pnnm", "share_of_atoms": 0.531, "formation_energy_eV_per_atom": -4.122, "structure_is_from": "the Materials Project"}, {"formula": "FeF2", "space_group": "P4_2/mnm", "share_of_atoms": 0.281, "formation_energy_eV_per_atom": -2.537, "structure_is_from": "the Materials Project"}, {"formula": "BaFeF4", "space_group": "Cmc2_1", "share_of_atoms": 0.188, "formation_energy_eV_per_atom": -3.376, "structure_is_from": "the Materials Project"}], "energy_above_that_mixture_meV_per_atom": 27}, "notes_on_the_results": {"notes": ["DFT reaches this structure both by itself and after a learned potential has taken the relaxation's first steps. No distortion of lower symmetry was looked for, except any that an order of spins or orbitals brings, so the crystal may be unstable against one.", "Through its 12 F, Ba1 shares faces with 3 Ba, 1 Fe and 1 Al, edges with 3 Ba, 2 Fe and 1 Al, and corners with 1 Ba, 4 Fe and 1 Al. Through its 11 F, Ba2 shares faces with 3 Ba and 1 Al, edges with 1 Ba, 4 Fe and 1 Al, and corners with 3 Ba, 3 Fe and 1 Al. Through its 6 F, Fe1 shares a face with 1 Ba, edges with 3 Ba and 1 Fe, and corners with 2 Ba, 1 Fe (Fe–F–Fe 111°) and 2 Al. Through its 6 F, Fe2 shares edges with 3 Ba, 1 Fe and 1 Al, and corners with 5 Ba, 1 Fe (Fe–F–Fe 111°) and 1 Al. Through its 6 F, Al shares faces with 2 Ba, edges with 2 Ba and 1 Fe, and corners with 2 Ba and 3 Fe.", "No other structure of this formula was found to lie lower.", "The magnetic order is undecided, since the lowest states are too close to rank with confidence.", "The gap depends on the order: in r²SCAN+U and on the same k-points, another state, with opposed spins and no net moment, has a gap that is 0.09 eV wider.", "Occupations of the d shells' natural orbitals, out of 1 for each spin, with U = 2.5 eV on Fe: Fe1, majority 1.00 × 4, 0.99 and minority 0.99, 0.11, 0.05, 0.04, 0.03; Fe2, majority 1.00 × 4, 0.99 and minority 0.99, 0.10, 0.05, 0.03 × 2.", "The electrons with a U may settle in several states, and this is the lowest that a search found in this cell.", "The band gap is direct, at Γ. Both edges of the gap belong to the minority spin. The valence bands are as high at A, to within 0.01 eV."]}, "run_times": {"relaxation_and_ground_state": ["The learned potential PET-OMat, first guess at the structure, which DFT may not use (48 atoms): 11 s on 4 vCPUs (Intel Xeon).", "r²SCAN+U single point, 32 runs (spin-polarised): from 16 s (48 atoms, 9 k-points, light settings) to 4.5 min (48 atoms, 72 k-points) on 16 vCPUs, summing to 28 min.", "r²SCAN+U single point (48 atoms, 18 k-points, light settings): 45 s on 4 vCPUs (Intel Xeon).", "r²SCAN+U search for the lowest filling of the orbitals, 2 runs (48 atoms, 4 k-points, spin-polarised, light settings): 2.1 to 2.7 min each on 16 vCPUs (AMD EPYC).", "r²SCAN+U search for the lowest filling of the orbitals (48 atoms, 4 k-points, spin-polarised, light settings): 3.4 min on 4 vCPUs (Intel Xeon).", "r²SCAN+U relaxation, 2 runs (48 atoms, spin-polarised): 26 s (9 k-points, 5 steps) and 63 s (18 k-points, 6 steps) on 16 vCPUs (AMD EPYC).", "r²SCAN+U single point with band energies, 2 runs (48 atoms, 72 k-points, spin-polarised): 2.1 min (bands at 14 k-points) and 3.7 min (bands at 52 k-points) on 16 vCPUs (AMD EPYC).", "Together these used 11 vCPU-hours."]}}